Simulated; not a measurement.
{"formula": "TaSe2", "space_group": "P6_3mc", "property": "magnetic ground state among collinear orders", "method": {"name": "r²SCAN+rVV10", "program": "dft", "known_error": "On metals with no moment on V to Ni or in an f shell in our tests, it told rightly whether a magnet has a net moment or is an antiferromagnet in 4 of 7, gave moments to 7 of 18 that have no magnetic order, and made weak magnets' moments several times too large. Its competing phases and elements may have used any of our builds. Put on one zero, their energies agreed within 0.13 meV per atom in nine of ten, but about one magnetic run in fifty ended in another state."}, "notes": ["The moments are spins alone, and a site's is that within a sphere whose radius is about 0.4 of its atom's shortest bond.", "A label such as Ta2 counts that element's sites, in the structure's order.", "The values with spin–orbit coupling rest on a further run, with no atom moved and the spins started along c. All the others leave it out.", "The magnetic orders were compared without spin–orbit coupling, which is strong on Ta, and can change which is lowest."], "caution": "Some of these results are doubtful; see the notes after them.", "structure": {"cell": {"a": 3.455, "c": 25.886}, "sites": [["Ta", "2b", "1/3", "2/3", 0], ["Ta", "2b", "1/3", "2/3", 0.2492], ["Se", "2a", 0, 0, 0.0642], ["Se", "2a", 0, 0, 0.4356], ["Se", "2b", "1/3", "2/3", 0.6849], ["Se", "2b", "1/3", "2/3", 0.8136]], "relaxed_in": "r²SCAN+rVV10", "starting_structure": "a calculated one from the Alexandria database"}, "values": {"magnetic_order": "ferromagnetic", "kind_of_order_is_decided_in_this_method": false, "net_moment_μB_per_formula_unit": 0.78, "magnetisation_T": 0.14, "site_moments_μB": {"Ta2": 0.4, "Ta1": 0.39}, "spin_polarisation_at_fermi_level_percent": -37, "with_spin_orbit": {"sizes_of_spin_moments_μB": {"Ta": 0.36}, "net_spin_moment_μB_per_formula_unit": 0.71}, "without_it_on_the_same_k_points": {"sizes_of_spin_moments_μB": {"Ta": 0.4}, "net_spin_moment_μB_per_formula_unit": 0.78}, "list_of_orders": [{"order": "parallel spins", "energy_meV_per_magnetic_atom": 0}, {"order": "spins opposed in none of the Ta–Ta pairs at 6.44 Å and all at 6.80 Å", "energy_meV_per_magnetic_atom": 1.5}, {"order": "spins opposed in half of the Ta–Ta pairs at 6.44 Å and half at 6.80 Å", "energy_meV_per_magnetic_atom": 1.8}, {"order": "spins opposed in all of the Ta–Ta pairs at 6.44 Å and none at 6.80 Å", "energy_meV_per_magnetic_atom": 2.9}]}, "ground_state": {"method": "r²SCAN+rVV10", "program": "dft", "energy_above_hull_meV_per_atom": 0}, "notes_on_the_results": {"notes": ["By their coarse meshes of k-points, the list's energies can be several meV off.", "The polarisation is averaged over about 0.1 eV, and is negative since it favours the minority spin.", "The crystal's relaxation moved far from the starting structure.", "The crystal's relaxation began in space group C222_1 with 12 atoms in the primitive cell, and didn't keep that symmetry, though it ended within 0.03 Å of some that it had lacked.", "The magnetic order is undecided, since the lowest states are too close to rank with confidence. One of them has a net moment of 0.4 μB per formula unit, and the values are for another. DFT often gives a metal weak moments that the real one lacks, so this one's may not be real.", "This is the lowest state found from 17 collinear starts. The list's distances and energies, per Ta, are from rougher runs with fewer k-points, on the structure to which parallel spins first relaxed. With the two compared states relaxed and with the full k-points, the best other state of short period (spins opposed in all of the pairs at 6.44 Å and none at 6.80 Å) lies 1.7 meV per Ta higher. An order that turns over less often, as with two layers up and two down, or unevenly, as with one spin in four, lies closer to parallel spins, at +1.2 meV per Ta with the full k-points, but isn't counted as the best other state. The list leaves out further states, from +3.2 up.", "Parallel spins gain 8.2 meV per Ta by a distortion that changes the crystal's symmetry, to which an opposed order led, and the comparison allows for that.", "It isn't a half-metal: the minority spin has a gap of 0.21 eV, but the Fermi level lies 0.21 eV above it."]}}